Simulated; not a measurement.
{"material": "amorphous SiO₂/largely crystalline HfO₂ with an oxide layer of 50% Ta and 50% W, at 3.6×10¹⁴ cations/cm²", "family": "thinner and thicker dipole layers between amorphous silica and largely crystalline hafnia", "design": {"dopant": "W", "codopant": "Ta", "share": 50, "cations": 4}, "added_cations_1e14_per_cm2": {"Ta": 1.81, "W": 1.81}, "method": "Learned potentials made this structure. NEP89 quenched the two films, and PET-MAD relaxed them, and then, with every mass set to 25 u, melted the middle of the stack at 5000 K, held it at 3200 K for 4.5 ps, cooled it to 1400 K in 9 ps and then to 100 K, and relaxed it. r²SCAN at 500 eV (PAW, Γ point, dipole correction) then relaxed it for up to 12 steps, towards 0.12 eV/Å. Atoms tagged 0 stayed where the potentials put them, and those tagged 2 moved as one body. The undoped stacks' and crystalline oxides' values were calculated beforehand in the DFT code, with the same PAW files. A threshold shift is the vacuum step of a blank, which is the same stack with a layer of HfO₂, less this stack's. The blank's layer has as many cations as this one. What HSE06 adds to the blank is taken from a blank with eight. No cell was tested for whether bonds still join the silica to the hafnia.", "check_against_measurements": "At this dose the method failed its check. With La, Al and Y, mean shifts from the blank were 0.165 V off, where predicting no shift gives 0.166, though the three came out in the measured order. From the stack with no layer, which wasn't the check's zero, they were 0.05 V off. The measured values were interpolated or scaled from other doses, and the other elements and quantities are unchecked at this one. Measured with Ta alone, in other stacks: about +0.1 V from a cap of unknown dose (Sato et al., VLSI Symposium 2008). No measured shift was compared for W.", "limits": "There is no silicon channel, gate metal or fixed charge, and the layer was put at the interface by hand. The potentials have no explicit long-range electrostatics. PET-MAD's energies favour large dipoles more than r²SCAN's do, so it probably exaggerates differences between layers. The slab's free faces can set its gap. The melt's height is fixed by an assumed volume for each oxide, which the added thickness mostly repeats.", "note": "This is one small glass. Its step scatters from glass to glass by 0.6 to 1.2 V, depending on the layer, so only the mean of many is a prediction. A state's shares are as the DFT code divides it among the atoms, and another division would give other shares.", "zero_of_the_shifts": "The blank only adds HfO₂ to HfO₂, which should shift nothing, yet its vacuum step lies 0.21 ± 0.05 V from that of the stack with no layer, for an unknown cause. So the zero of these shifts is unsure by about that much, and those from the blank were mostly more negative than the measured ones. This layer's mean shift is negative from the blank and positive from the stack with no layer, so the calculation doesn't show which way it moves a threshold.", "threshold_shift_of_all_cells_V": {"mean": -0.165, "standard_error": 0.078, "cells": 126, "mean_from_the_stack_with_no_layer": 0.047}, "r2SCAN": {"vacuum_step_hafnia_less_silica_eV": -1.086, "slab_gap_eV": 2.714, "highest_filled_state_shares": {"O": 0.95, "Si": 0.01, "Hf": 0.04, "Ta": 0.0, "W": 0.0}, "lowest_empty_state_shares": {"O": 0.37, "Si": 0.02, "Hf": 0.01, "Ta": 0.12, "W": 0.48}, "threshold_shift_V": 0.423, "largest_force_left_eV_per_angstrom": 0.106, "dopants": {"Ta": {"effective_coordination_number": 4.76, "oxygen_bond_angstrom": 1.905, "share_of_its_oxygens_on_Si": 0.0, "share_of_its_oxygens_on_Hf": 0.67}, "W": {"effective_coordination_number": 4.28, "oxygen_bond_angstrom": 1.806, "share_of_its_oxygens_on_Si": 0.44, "share_of_its_oxygens_on_Hf": 0.22}}, "Si_O_Si_bridges": 42, "oxygens_on_one_Si": 12, "O_O_bonds": 0}, "structure_from_the_learned_potentials": {"cell_angstrom": [10.5, 10.5, 28.0], "elements": "O Si Si O Si Si O O O O O O O O Si Si O Si O O Si O Si O O O O O O O O O Si Si Si Si O Si O O O O O O O O O Si Si Si O O Si O Si Si Si O O Si O Si O O O O O O O O Si O O O O Hf O Hf Hf O O Hf O O Hf O O O O O O O O O Hf O O O O Hf Hf O Hf Hf Hf O O Hf O Hf O O Hf Hf Hf O Hf O Hf Hf O Hf O O O O O O O O O O O O Hf O O Hf O O Hf Hf O O O O O Ta O O W O O W O O Ta O O", "tags": "001111010100100111101010100001111000001110011111100001000101111000001001212112212111211222221112121212211222212222211212111111122121111222211212111111111111111", "positions_angstrom": [[3.792, 8.636, 7.511], [7.759, 6.128, 5.778], [9.204, 0.957, 9.017], [6.869, 5.85, 14.088], [10.468, 8.757, 8.746], [2.153, 9.587, 10.896], [2.529, 9.743, 5.582], [3.902, 5.064, 9.658], [0.84, 8.974, 7.385], [9.743, 7.327, 8.85], [9.82, 1.981, 7.914], [0.315, 0.647, 5.894], [0.885, 9.027, 10.06], [5.934, 2.507, 5.488], [5.158, 8.145, 8.252], [4.707, 8.119, 11.395], [5.82, 3.29, 12.899], [3.154, 1.262, 8.887], [3.962, 1.294, 12.868], [5.305, 6.587, 7.87], [9.022, 8.898, 15.465], [7.894, 6.068, 7.389], [2.918, 3.988, 10.359], [7.062, 10.428, 5.442], [5.393, 1.745, 10.642], [6.581, 5.103, 5.33], [7.075, 1.338, 7.64], [5.059, 8.904, 5.205], [7.426, 7.683, 5.369], [5.241, 8.278, 9.857], [3.101, 8.335, 11.3], [7.718, 1.09, 9.911], [7.548, 4.171, 10.338], [0.003, 4.905, 5.917], [1.467, 10.311, 6.667], [2.9, 5.617, 5.711], [6.392, 8.9, 7.51], [5.436, 4.038, 5.795], [1.526, 4.656, 10.941], [3.671, 3.555, 11.71], [6.69, 3.358, 9.241], [0.161, 3.307, 5.764], [8.515, 2.015, 5.591], [6.672, 5.149, 11.272], [1.759, 10.351, 12.27], [5.644, 5.847, 16.886], [2.644, 2.72, 9.43], [8.654, 1.62, 11.323], [6.139, 1.795, 9.043], [7.073, 1.446, 6.021], [10.377, 5.223, 7.516], [4.625, 1.343, 8.219], [3.629, 8.592, 5.875], [8.727, 5.021, 9.64], [6.535, 8.962, 5.871], [9.963, 1.967, 6.294], [4.356, 5.309, 8.135], [1.63, 1.294, 14.347], [9.2, 5.596, 5.196], [2.706, 0.42, 13.503], [3.037, 0.132, 10.03], [4.774, 2.368, 12.003], [9.323, 9.912, 8.632], [1.372, 5.433, 5.243], [4.016, 4.548, 5.124], [2.956, 5.472, 7.336], [5.168, 4.098, 7.41], [2.117, 0.875, 7.74], [8.665, 0.967, 12.756], [3.246, 7.139, 5.303], [9.157, 5.873, 8.369], [4.858, 6.631, 12.089], [4.281, 7.397, 22.876], [9.574, 1.998, 15.9], [0.783, 10.211, 22.831], [8.049, 2.674, 17.485], [9.246, 9.613, 16.905], [0.783, 3.591, 21.341], [4.283, 8.843, 21.354], [9.516, 4.105, 17.291], [6.035, 5.006, 20.86], [2.423, 5.098, 18.689], [4.141, 6.292, 18.908], [7.888, 9.311, 19.289], [4.282, 3.59, 21.343], [3.011, 5.972, 16.604], [3.458, 9.786, 14.326], [6.035, 10.256, 20.87], [0.782, 4.956, 22.816], [7.78, 10.21, 22.831], [7.785, 4.957, 22.816], [2.533, 5.005, 20.86], [6.128, 8.483, 17.463], [1.946, 3.809, 16.928], [0.5, 2.579, 17.532], [7.78, 2.153, 22.872], [6.182, 3.382, 17.047], [7.78, 7.397, 22.875], [5.511, 9.094, 12.38], [6.032, 6.252, 22.446], [7.08, 7.106, 16.207], [4.281, 2.151, 22.874], [0.783, 8.844, 21.356], [4.259, 7.55, 17.301], [10.136, 1.128, 14.202], [2.533, 2.476, 21.059], [9.533, 7.73, 21.065], [7.782, 8.844, 21.355], [9.531, 10.256, 20.875], [5.818, 4.922, 18.645], [6.032, 7.73, 21.063], [2.532, 10.257, 20.872], [9.532, 6.251, 22.446], [9.531, 1.009, 22.455], [2.532, 6.252, 22.446], [0.787, 9.086, 19.272], [9.465, 5.453, 18.759], [0.782, 2.153, 22.871], [9.685, 10.157, 18.697], [6.032, 1.005, 22.453], [4.194, 0.758, 17.932], [2.529, 9.98, 18.612], [0.785, 6.208, 18.638], [6.782, 1.041, 17.699], [0.871, 3.632, 19.237], [9.855, 5.641, 12.55], [7.684, 3.854, 19.162], [9.532, 2.478, 21.061], [4.286, 10.209, 22.828], [5.639, 0.746, 15.281], [4.284, 4.956, 22.817], [4.312, 9.009, 19.242], [3.918, 2.915, 15.655], [2.722, 8.747, 17.156], [6.084, 9.977, 18.752], [9.533, 5.005, 20.859], [6.031, 2.477, 21.06], [7.781, 3.592, 21.342], [2.533, 7.731, 21.064], [4.246, 3.764, 19.125], [5.438, 9.406, 14.347], [2.532, 1.007, 22.454], [1.181, 0.781, 17.901], [0.782, 7.397, 22.875], [9.049, 7.294, 15.702], [7.408, 8.992, 15.044], [7.864, 6.371, 18.09], [5.096, 1.802, 16.654], [4.291, 5.087, 14.116], [9.341, 1.64, 18.576], [5.738, 5.218, 12.937], [9.995, 1.319, 10.418], [1.587, 4.852, 14.129], [0.634, 4.535, 12.589], [8.284, 3.176, 11.373], [9.975, 9.693, 14.448], [2.994, 4.563, 15.415], [10.497, 2.937, 12.913], [5.103, 7.751, 15.328]]}, "structure_after_r2SCAN": {"cell_angstrom": [10.5, 10.5, 28.0], "elements": "O Si Si O Si Si O O O O O O O O Si Si O Si O O Si O Si O O O O O O O O O Si Si Si Si O Si O O O O O O O O O Si Si Si O O Si O Si Si Si O O Si O Si O O O O O O O O Si O O O O Hf O Hf Hf O O Hf O O Hf O O O O O O O O O Hf O O O O Hf Hf O Hf Hf Hf O O Hf O Hf O O Hf Hf Hf O Hf O Hf Hf O Hf O O O O O O O O O O O O Hf O O Hf O O Hf Hf O O O O O Ta O O W O O W O O Ta O O", "tags": "001111010100100111101010100001111000001110011111100001000101111000001001212112212111211222221112121212211222212222211212111111122121111222211212111111111111111", "positions_angstrom": [[3.792, 8.636, 7.511], [7.759, 6.128, 5.778], [9.148, 0.931, 8.965], [6.866, 5.697, 13.969], [10.447, 8.76, 8.732], [2.114, 9.602, 10.894], [2.529, 9.743, 5.582], [3.882, 5.09, 9.653], [0.84, 8.974, 7.385], [9.739, 7.322, 8.857], [9.82, 1.981, 7.914], [0.315, 0.647, 5.894], [0.84, 9.057, 10.056], [5.934, 2.507, 5.488], [5.158, 8.145, 8.252], [4.677, 8.094, 11.363], [5.836, 3.216, 12.828], [3.152, 1.266, 8.883], [3.887, 1.291, 12.826], [5.305, 6.587, 7.87], [9.062, 8.59, 15.218], [7.894, 6.068, 7.389], [2.914, 3.991, 10.333], [7.062, 10.428, 5.442], [5.373, 1.673, 10.617], [6.581, 5.103, 5.33], [7.075, 1.338, 7.64], [5.059, 8.904, 5.205], [7.426, 7.683, 5.369], [5.228, 8.28, 9.843], [3.077, 8.356, 11.274], [7.666, 1.036, 9.873], [7.553, 4.132, 10.304], [0.003, 4.905, 5.917], [1.467, 10.311, 6.667], [2.9, 5.617, 5.711], [6.392, 8.9, 7.51], [5.436, 4.038, 5.795], [1.502, 4.607, 10.903], [3.712, 3.55, 11.655], [6.674, 3.324, 9.226], [0.161, 3.307, 5.764], [8.515, 2.015, 5.591], [6.638, 5.119, 11.183], [1.695, 10.341, 12.286], [5.673, 5.544, 16.657], [2.656, 2.735, 9.389], [8.602, 1.552, 11.276], [6.127, 1.764, 9.043], [7.073, 1.446, 6.021], [10.377, 5.223, 7.516], [4.625, 1.343, 8.219], [3.629, 8.592, 5.875], [8.741, 4.977, 9.618], [6.535, 8.962, 5.871], [9.963, 1.967, 6.294], [4.356, 5.309, 8.135], [1.63, 1.173, 14.416], [9.2, 5.596, 5.196], [2.71, 0.362, 13.512], [2.995, 0.165, 10.049], [4.758, 2.312, 11.962], [9.284, 9.891, 8.563], [1.372, 5.433, 5.243], [4.016, 4.548, 5.124], [2.956, 5.472, 7.336], [5.168, 4.098, 7.41], [2.117, 0.875, 7.74], [8.577, 0.827, 12.67], [3.246, 7.139, 5.303], [9.157, 5.873, 8.369], [4.826, 6.597, 12.029], [4.378, 6.973, 22.639], [9.539, 1.636, 15.679], [0.881, 9.787, 22.594], [8.147, 2.302, 17.244], [9.306, 9.282, 16.663], [0.88, 3.167, 21.104], [4.381, 8.419, 21.117], [9.63, 3.729, 17.072], [6.132, 4.582, 20.623], [2.493, 4.704, 18.484], [4.242, 5.887, 18.732], [7.973, 8.925, 19.053], [4.379, 3.166, 21.106], [3.024, 5.662, 16.488], [3.492, 9.699, 14.254], [6.132, 9.832, 20.633], [0.879, 4.532, 22.579], [7.878, 9.786, 22.594], [7.882, 4.534, 22.579], [2.63, 4.581, 20.623], [6.21, 8.175, 17.223], [1.983, 3.458, 16.719], [0.583, 2.174, 17.304], [7.877, 1.729, 22.635], [6.329, 3.109, 16.82], [7.877, 6.973, 22.638], [5.512, 9.062, 12.323], [6.129, 5.829, 22.209], [7.12, 6.788, 15.961], [4.378, 1.727, 22.637], [0.88, 8.42, 21.12], [4.334, 7.218, 17.157], [10.159, 0.837, 13.999], [2.631, 2.052, 20.822], [9.63, 7.306, 20.828], [7.88, 8.42, 21.118], [9.629, 9.832, 20.638], [5.924, 4.577, 18.401], [6.129, 7.306, 20.826], [2.629, 9.833, 20.635], [9.629, 5.827, 22.209], [9.628, 0.585, 22.218], [2.629, 5.828, 22.209], [0.872, 8.679, 19.041], [9.501, 5.052, 18.537], [0.88, 1.729, 22.634], [9.787, 9.773, 18.467], [6.129, 0.581, 22.216], [4.201, 0.432, 17.755], [2.6, 9.61, 18.389], [0.844, 5.773, 18.468], [6.789, 0.776, 17.611], [1.0, 3.17, 19.009], [9.722, 5.325, 12.543], [7.815, 3.494, 18.943], [9.629, 2.054, 20.824], [4.384, 9.785, 22.591], [5.711, 0.548, 15.201], [4.381, 4.532, 22.58], [4.403, 8.608, 18.992], [4.038, 2.724, 15.507], [2.788, 8.392, 16.932], [6.178, 9.622, 18.544], [9.63, 4.581, 20.622], [6.128, 2.053, 20.823], [7.878, 3.168, 21.105], [2.63, 7.307, 20.827], [4.374, 3.332, 18.82], [5.456, 9.21, 14.293], [2.63, 0.583, 22.217], [1.213, 0.36, 17.672], [0.88, 6.973, 22.638], [9.087, 6.986, 15.443], [7.444, 8.714, 14.831], [7.904, 5.979, 17.84], [5.135, 1.574, 16.581], [4.236, 4.96, 13.971], [9.42, 1.251, 18.339], [5.684, 5.136, 12.83], [9.939, 1.261, 10.369], [1.533, 4.615, 14.031], [0.577, 4.313, 12.512], [8.255, 3.115, 11.342], [9.999, 9.396, 14.187], [3.0, 4.293, 15.274], [10.565, 2.647, 12.72], [5.086, 7.509, 15.156]]}, "run_times": ["melt and quench of 2 cells with the learned potential PET-MAD, 64 runs (159 atoms): 2,509 to 5,052 s each on 4 vCPUs (AMD EPYC, Intel Xeon).", "r²SCAN relaxation, 128 runs (159 atoms): 104 to 680 s each on 16 vCPUs (AMD EPYC, Intel Xeon).", "HSE06 single point, 4 runs (159 atoms): 399 to 726 s each on 16 vCPUs (AMD EPYC)."]}